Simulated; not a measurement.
{"formula": "Ag2NiCr2S6", "space_group": "C2/m", "property": "orbital make-up of the electronic states", "method": {"name": "r²SCAN, with Löwdin's projections of the states", "program": "our DFT code", "known_error": "In our tests on 61 crystals, our DFT code and VASP agreed within 0.05 eV on a centre and 1 point on a share nine times in ten, but another choice of orbitals often changes a share by 10 to 60% of itself, and typically moves a centre by 0.1 eV, or by 0.3 for an early metal's d and 0.7 for a metal's p."}, "notes": ["Our DFT code projects the states on free atoms' orbitals, made orthogonal by Löwdin's method, and our own script averages over energy, so counts and shares are approximate.", "A shell's centre is the mean energy of the middle 80% of its filled states, over all its element's atoms, and its marks are the means around their 10% and 90% points. Its count includes its share of the bonds, so a formally empty shell has one too.", "Energies are from the valence-band top, and states are counted down to −12 eV, or −17 for Cr 3d and S 3p. A shell may have gaps between its marks, so its centre is a mean and needn't be a level. Weight in a distant band can pull a mark far out, and the centre too.", "The shares of the highest filled and the lowest empty state are means over any states that are degenerate with them. Those within 0.3 eV can differ, since a flatter band nearby can outweigh that state.", "The rest of the states lies in shells that aren't named, such as most elements' outer s, or in no orbital, as between the atoms. Most metals' empty p shells aren't projected on, so their neighbours' counts and shares take in part of that weight.", "The remaining notes are on the crystal's structure and ground state.", "r²SCAN can choose the wrong magnetic order, or give one to a crystal that really has none."], "caution": "The crystal's structure or ground state is in some doubt; see the notes after the results.", "values": {"filled_shells": {"Ag 4d": {"electrons_per_atom": 9.8, "centre_eV": -3.74, "lower_mark_eV": -5.1, "upper_mark_eV": -2.5}, "Ni 3d": {"electrons_per_atom": 8.4, "centre_eV": -3.03, "lower_mark_eV": -4.7, "upper_mark_eV": -1.7}, "Cr 3d": {"electrons_per_atom": 4.7, "centre_eV": -2.24, "lower_mark_eV": -5.8, "upper_mark_eV": -0.7}, "S 3p": {"electrons_per_atom": 4.6, "centre_eV": -3.28, "lower_mark_eV": -5.7, "upper_mark_eV": -1.0}}, "shares_within_0.3_eV_of_the_valence_band_top_percent": {"S 3p": 73, "Cr 3d": 20, "Ag 4d": 2, "Ni 3d": 2, "the rest": 3}, "shares_within_0.3_eV_of_the_conduction_band_bottom_percent": {"S 3p": 50, "Ni 3d": 31, "Cr 3d": 9, "Ag 4d": 1, "the rest": 9}, "shares_of_the_highest_filled_state_percent": {"S 3p": 89, "Cr 3d": 5, "Ag 4d": 3, "Ni 3d": 1, "the rest": 2}, "shares_of_the_lowest_empty_state_percent": {"S 3p": 35, "Ni 3d": 31, "Cr 3d": 15, "Ag 4d": 2, "the rest": 17}}, "structure": {"cell": {"a": 5.995, "b": 10.191, "c": 7.076, "beta": 95.77}, "sites": [["Ag", "4g", 0, 0.1499, 0], ["Ni", "2c", 0, 0, 0.5], ["Cr", "4h", 0, 0.3432, 0.5], ["S", "4i", 0.3356, 0, 0.6894], ["S", "8j", 0.1386, 0.1619, 0.3258]], "relaxed_in": "r²SCAN", "starting_structure": "a calculated one from the Alexandria database"}, "ground_state": {"method": "r²SCAN", "program": "our DFT code", "energy_above_hull_meV_per_atom": 65, "magnetic_order": "antiferromagnetic"}, "notes_on_the_results": {"notes": ["The remaining notes are on the crystal's structure and ground state.", "Without a U, the gap in r²SCAN of a compound with moments on an open d shell can be several times too narrow."]}, "run_times": {"this_property": ["Our DFT code, r²SCAN single point with density of states (22 atoms, 80 k-points, 490-point k-mesh for the density of states, spin-polarised): 90 s on 16 vCPUs (AMD EPYC)."]}}